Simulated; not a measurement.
{"formula": "TlNiPuS3", "space_group": "Cmcm", "property": "magnetic ground state among collinear orders", "method": {"name": "r²SCAN", "program": "dft", "known_error": "On compounds of Ce, Yb and the actinides in our tests, it told rightly whether a magnet has a net moment or is an antiferromagnet in 29 of 41, and gave moments to 30 of 43 that have no magnetic order."}, "notes": ["The moments are spins alone, and a site's is that within a sphere whose radius is about 0.4 of its atom's shortest bond.", "A label such as S1 counts that element's sites, in the structure's order.", "The values with spin–orbit coupling rest on a further run, with no atom moved and the spins started along c. All the others leave it out. A small change in an actinide's spin doesn't show that the coupling matters little.", "The polarisation is averaged over about 0.1 eV.", "A partly filled 5f shell has several states in r²SCAN, and a calculation can end in one that is up to 0.1 eV per atom above the lowest, with another gap and another ranking of the magnetic orders.", "The moments on plutonium are the spins alone, without the orbital moment, which opposes the spin and is usually as large or larger. The real moments on plutonium, and their order, may be quite different, or they may vanish. With five 5f electrons plutonium's real moment is about 1 μB at most, and with six it is zero, so a larger spin here doesn't mean a larger real moment.", "The ground state's two gaps alone don't show whether spin–orbit coupling has inverted the bands.", "Without a U, r²SCAN can turn an insulating sulfide or selenide with moments into a metal, as r²SCAN did GaV₄S₈ in our tests, though most such metals had no gap in HSE06 either.", "r²SCAN can give a metal moments that are too large, or that the real one lacks, and can choose the wrong order."], "caution": "Some of these results are doubtful; see the notes after them.", "structure": {"cell": {"a": 3.942, "b": 13.886, "c": 10.379}, "sites": [["Tl", "4c", 0, 0.2546, 0.25], ["Ni", "4c", 0, 0.537, 0.25], ["Pu", "4a", 0, 0, 0], ["S", "4c", 0, 0.9491, 0.25], ["S", "8f", 0, 0.3759, 0.5664]], "relaxed_in": "r²SCAN", "starting_structure": "a calculated one from the Alexandria database"}, "values": {"magnetic_order": "ferrimagnetic", "kind_of_order_is_decided_in_this_method": true, "net_moment_μB_per_formula_unit": 3.0, "magnetisation_T": 0.25, "site_moments_μB": {"Ni": -1.02, "Pu": 4.24, "S1": -0.15, "S2": -0.13}, "spin_polarisation_at_fermi_level_percent": 100, "whole_band_gap_of_the_insulating_spin_eV": 1.96, "with_spin_orbit": {"sizes_of_spin_moments_μB": {"Ni": 1.02, "Pu": 4.05, "S": 0.13}, "net_spin_moment_μB_per_formula_unit": 2.85}, "without_it_on_the_same_k_points": {"sizes_of_spin_moments_μB": {"Ni": 1.02, "Pu": 4.24, "S": 0.14}, "net_spin_moment_μB_per_formula_unit": 3.0}, "list_of_orders": [{"order": "the ground state's order (spins opposed in all of the Ni–Pu pairs at 3.30 Å, none of the Pu–Pu pairs at 5.19 Å, none of the Ni–Ni pairs at 5.29 Å and all of the Ni–Pu pairs at 6.93 Å)", "energy_meV_per_magnetic_atom": 0}, {"order": "the ground state's order (spins opposed in all of the Ni–Pu pairs at 3.30 Å, none of the Pu–Pu pairs at 5.19 Å, none of the Ni–Ni pairs at 5.29 Å and all of the Ni–Pu pairs at 6.93 Å) with another filling of the orbitals", "energy_meV_per_magnetic_atom": 19.3}, {"order": "spins opposed in all of the Ni–Pu pairs at 3.30 Å, none of the Pu–Pu pairs at 5.19 Å, none of the Ni–Ni pairs at 5.29 Å and none of the Ni–Pu pairs at 6.93 Å", "energy_meV_per_magnetic_atom": 23}, {"order": "spins opposed in half of the Ni–Pu pairs at 3.30 Å, all of the Pu–Pu pairs at 5.19 Å, none of the Ni–Ni pairs at 5.29 Å and half of the Ni–Pu pairs at 6.93 Å", "energy_meV_per_magnetic_atom": 62}]}, "ground_state": {"method": "r²SCAN", "program": "dft", "energy_above_hull_meV_per_atom": 19}, "notes_on_the_results": {"notes": ["By their coarse meshes of k-points, the list's energies can be several meV off.", "Spins are opposed in all of the Ni–Pu pairs at 3.30 Å and in none of the Ni–Ni pairs at 3.94 Å. The pairs that S bridges at over 140° are Pu–S–Pu at 5.19 Å (150°), all parallel.", "This is the lowest state found from 13 collinear starts. The list's distances and energies, per Ni or Pu atom, are from rougher runs with fewer k-points, on the structure relaxed from parallel spins. Some spins of a parallel start turned over by themselves, so there is no relaxed parallel state to compare with. The list leaves out further states, from +24 up.", "It is a half-metal, with its gap in the minority spin. r²SCAN puts the filled 5f levels of plutonium too high and the empty ones too low, which can close a gap, and then makes its magnetic order and spin polarisation unreliable."]}}